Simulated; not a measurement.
{"formula": "Tm2S3", "space_group": "Ia-3", "property": "the gap and the moments in a hybrid functional", "method": {"name": "a hybrid functional, starting from the crystal as relaxed in r²SCAN", "program": "dft", "settings": {"hybrid": "B3LYP"}, "run_in": "B3LYP", "as_run": ["The DFT code calculated the crystal as relaxed in r²SCAN, with no atom moved, in B3LYP, which has 20% exact exchange at every range, with parameters fitted to molecules."], "in_general": "Bands and any moments are made self-consistent in the hybrid from the ground state's magnetic order, with atoms held and without spin–orbit coupling. The less a crystal screens, the more exact exchange it needs. In our tests against 125 nonmagnetic solids' measured gaps, HSE06 was mostly nearer where PBE0 gave under 5 eV, which averaged 0.5 too wide. PBE0 was nearer above. Beyond 6.5 eV both fell short. The DFT code gives the levels and the moments, and our own scripts find the band edges among them.", "caveats": ["The 4f electrons of Tm are held in the core, so these bands lack their levels, some of which may really lie inside a gap.", "Our PAW files hold the 4f electrons of Tm in the core, as those of a trivalent ion, so its 4f moments and levels are left out unless a method treats that shell by name."]}, "notes": ["The DFT code calculated the crystal as relaxed in r²SCAN, with no atom moved, in B3LYP, which has 20% exact exchange at every range, with parameters fitted to molecules.", "The 4f electrons of Tm are held in the core, so these bands lack their levels, some of which may really lie inside a gap."], "values": {"band_gap_by_B3LYP_in_eV": 3.62}, "structure": {"cell": {"a": 12.488}, "sites": [["Tm", "8a", 0, 0, 0], ["Tm", "24d", 0.2981, 0, 0.25], ["S", "48e", 0.0892, 0.1434, 0.6335]], "relaxed_in": "r²SCAN", "starting_structure": "a measured one from the Crystallography Open Database"}, "notes_on_the_results": {"notes": ["Band gap (B3LYP): 3.62 eV, direct, at Γ. r²SCAN's own gap is 2.64 eV, and direct."]}, "run_times": {"this_calculation": ["B3LYP single point with band energies (40 atoms, 3×3×3 k-mesh, bands at 3 k-points): 6.1 min on 32 vCPUs (AMD EPYC)."]}}